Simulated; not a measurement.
{"formula": "Hg2ZnTe3", "space_group": "Cc", "property": "point defect", "of": {"defect": "Fe on Zn's site"}, "method": {"name": "r²SCAN+rVV10 supercell at one k-point, searched from several starting structures in PBEsol, corrected for its size, and set against HSE06's band edges", "program": "VASP 6.6.1, with our DFT code for the band edges and the permittivity, and pydefect 0.10.1 for the correction", "known_error": "Twenty-nine levels of Ti to Cu, nearly all in tetrahedral semiconductors, were 0.2 eV from measured ones on average, but both in gaps of over 3.5 eV were 0.8 too high; formation energies were 0.5 eV off for Schottky and Frenkel pairs, nearly all in halides, and a like calculation of neutral oxygen vacancies was 0.8 eV off."}, "notes": ["Where Fe has a partly filled d or f shell, its levels are less sure, since r²SCAN misplaces such a shell.", "An electron that might trap itself beside it wasn't sought. Only the nearest neighbours are listed, so longer bonds may be left out.", "The remaining notes are on the crystal's structure and ground state.", "With spin–orbit coupling a gap in r²SCAN+rVV10 is usually too narrow, so it needn't be nearer the real one than the gap without."], "caution": "Some of these results are doubtful; see the notes after them.", "values": {"host_band_gap_eV": 0.66, "stable_charges": [1, 0], "transition_levels": [{"charges": "+1/0", "above_valence_band_eV": 0.26, "below_conduction_band_eV": 0.4}], "formation_energy_with_fermi_level_at_valence_band_top_eV": {"+1": 0.09, "0": 0.35, "-1": 1.38}, "formation_energy_with_fermi_level_in_mid_gap_eV": 0.35, "growth_for_these_energies": {"favours_the_defect": "most", "chemical_potentials_from_elements_at_0_K_eV": {"Fe": -0.1, "Zn": -0.96}, "in_equilibrium_with": ["solid ZnTe from the Materials Project", "solid FeTe from the Materials Project"]}, "unpaired_electrons": {"+1": 5, "0": 4}, "capture_of_a_carrier": {"charge_before": 1, "captures": "electron", "zero_phonon_line_eV": 0.4, "relaxation_energy_eV": 0.1, "mean_phonon_energy_meV": null, "huang_rhys_factor": null, "classical_barrier_to_nonradiative_capture_eV": null, "emission_peak_if_radiative_eV": 0.29, "emission_width_at_300_K_eV": 0.17}}, "structure": {"cell": {"a": 7.79, "b": 13.539, "c": 7.785, "beta": 109.25}, "sites": [["Hg", "4a", 0, 0.0847, 0], ["Hg", "4a", 0.0037, 0.2551, 0.4996], ["Zn", "4a", 0.0009, 0.42, 0.9984], ["Te", "4a", 0.1163, 0.4261, 0.3588], ["Te", "4a", 0.1212, 0.2603, 0.8824], ["Te", "4a", 0.1428, 0.0846, 0.3833]], "relaxed_in": "r²SCAN+rVV10", "starting_structure": "a calculated one from the Alexandria database"}, "ground_state": {"method": "r²SCAN+rVV10", "program": "our DFT code", "energy_above_hull_meV_per_atom": 5, "magnetic_order": "none"}, "notes_on_the_results": {"notes": ["Charges from +4 to −2 were calculated, in a supercell of 48 atoms whose images lie 11.9 Å apart. There, at one mean-value k-point, away from Γ, VASP relaxed 34 defect structures with PBEsol, and then, with r²SCAN+rVV10, the best at each charge that the defect held. A relaxation stops, often at its first step in the second functional, once it is predicted to gain under 4 meV more in the first or 8 meV in the second, and that gain is counted. One that runs out of steps may have up to 50 meV left. The size correction (after Kumagai and Oba) uses a static permittivity of 16.3 to 16.6 by axis, from our DFT code's perturbation theory with r²SCAN. That functional gives this crystal a direct gap of only 0.23 eV, so the permittivity is a rough one, from a coarse k-mesh that avoids the points of high symmetry.", "Aligned by the mean electrostatic potential, HSE06's valence-band top lies 0.21 eV below r²SCAN+rVV10's, and its conduction-band bottom 0.24 eV above r²SCAN+rVV10's, whose gap is 0.20 eV with the supercell's settings. Spin–orbit coupling is left out, and may narrow that gap by up to a few tenths of an eV. Unless it is said below, a deep level stays put while those edges move, so its depth changes by that edge's shift.", "No negative state was found to be stable in the gap (though the crossing (0/−1) lies only 0.37 eV inside the conduction band).", "At a charge of 0, with four unpaired electrons and 92% of the atoms' spin on one Fe, it has 4 Te at 2.60 to 2.63 Å, where Zn had 4 Te at 2.64 Å. At a charge of +1, with five unpaired electrons and 81% of the atoms' spin on one Fe, it has 4 Te at 2.59 to 2.63 Å, where Zn had 4 Te at 2.64 Å.", "These energies put the crystal 5 meV per atom above its competing phases of other formulas, which is within the functional's error, so it is taken as level with them, which narrows the chemical potentials' range or fixes them.", "At a charge of +1 the defect can capture an electron from the conduction-band bottom, which frees 0.40 eV. The atoms then move, by 2.0 amu^½ Å in mass-weighted distance, and give 0.10 eV to phonons, so the emission peaks at 0.29 eV. Of that relaxation, 0.05 eV is the correction for the cell's size, mostly for the ions' polarisation beyond it. The motion and its forces are only those within the cell. They relax too little within the cell for the phonons' energy to be told from noise, but by a classical estimate the band is 0.17 eV wide at half its height at 300 K. As it came, that energy is 15 meV, for a Huang–Rhys factor of 7.2, which is only for information. The two states' parabolas cross 0.21 eV up, which is the classical barrier to capture without light. Any error in HSE06's gap passes into these energies. This isn't the light of a transition within Fe's own d or f shells, which wasn't calculated. With so little relaxation the barrier can't be told from noise either. In our tests in GaN, this method's emission peaks were 0.15 to 0.9 eV too low.", "With the Fermi level at the valence-band top, the formation energy is 3.35 eV at a charge of −2. By these runs that charge is never stable, and in a larger cell the defect may not keep it.", "The remaining notes are on the crystal's structure and ground state.", "In r²SCAN+rVV10, a gap as narrow as this crystal's is often half the real one, or less."]}, "run_times": {"this_property": ["Our DFT code, r²SCAN single point, 2 runs (12 atoms): 32 s (3×3×3 k-mesh) and 72 s (108 k-points) on 4 vCPUs (Intel Xeon).", "Our DFT code, r²SCAN single point with band energies, 4 runs (12 atoms): from 21 s (60 k-points, bands at 4 k-points) to 75 s (4×4×4 k-mesh, bands at 94 k-points) on 4 vCPUs, summing to 2.6 min.", "Our DFT code, HSE06 single point (12 atoms, 36 k-points): 1.7 min on 16 vCPUs (AMD EPYC).", "Our DFT code, HSE06 single point with band energies (12 atoms, 36 k-points, bands at 5 k-points): 4.6 min on 16 vCPUs (Intel Xeon).", "Our DFT code, r²SCAN DFPT permittivity and Born charges with their ground state (12 atoms, 3×3×3 k-mesh): 14 min on 4 vCPUs (AMD EPYC 9R45).", "Our DFT code, r²SCAN DFPT Γ-point phonons with their ground state (12 atoms, 3×3×3 k-mesh): 3.7 min on one H100 GPU.", "pydefect, finite-size charge corrections, 39 runs: 2 to 5 s each on 4 vCPUs, summing to 1.7 min.", "Its runs, timed or not, include those on the perfect crystal, and any on an element, but not those behind its hull of competing phases."]}}